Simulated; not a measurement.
{"formula": "Cs2SnBr2F4", "space_group": "I4/mmm", "property": "orbital make-up of the electronic states", "method": {"name": "r²SCAN+rVV10, with Löwdin's projections of the states", "program": "our DFT code", "known_error": "In our tests on 61 crystals, our DFT code and VASP agreed within 0.05 eV on a centre and 1 point on a share nine times in ten, but another choice of orbitals often changes a share by 10 to 60% of itself, and typically moves a centre by 0.1 eV, or by 0.3 for an early metal's d and 0.7 for a metal's p."}, "notes": ["Our DFT code projects the states on free atoms' orbitals, made orthogonal by Löwdin's method, and our own script averages over energy, so counts and shares are approximate.", "A shell's centre is the mean energy of the middle 80% of its filled states, over all its element's atoms, and its marks are the means around their 10% and 90% points. Its count includes its share of the bonds, so a formally empty shell has one too.", "What a shell has below the lowest energy that is counted, as in the 2s bands of N, O and F, is left out, so its count can be short.", "Energies are from the valence-band top, and states are counted down to −12 eV, or −17 for Cs 5p and Sn 5s. A shell may have gaps between its marks, so its centre is a mean and needn't be a level. Weight in a distant band can pull a mark far out, and the centre too.", "The shares of the highest filled and the lowest empty state are means over any states that are degenerate with them. Those within 0.3 eV can differ, since a flatter band nearby can outweigh that state.", "The rest of the states lies in shells that aren't named, such as most elements' outer s, or in no orbital, as between the atoms. Most metals' empty p shells aren't projected on, so their neighbours' counts and shares take in part of that weight.", "The empty d shell of Cs isn't projected on, so the other atoms' shares take in part of that weight.", "These states are calculated without spin–orbit coupling, which would split Br 4p, Cs 5p and Sn 5p.", "The remaining notes are on the crystal's structure and ground state.", "The gap of a halide in r²SCAN+rVV10 is typically 25 to 35% too narrow, by our tests.", "With spin–orbit coupling a gap in r²SCAN+rVV10 is usually too narrow, so it needn't be nearer the real one than the gap without."], "structure": {"cell": {"a": 7.182, "c": 8.587}, "sites": [["Cs", "4d", 0, 0.5, 0.25], ["Sn", "2a", 0, 0, 0], ["Br", "4e", 0, 0, 0.2986], ["F", "8h", 0.1959, 0.1959, 0]], "relaxed_in": "r²SCAN+rVV10", "starting_structure": "a calculated one from the Alexandria database"}, "values": {"filled_shells": {"Cs 5p": {"electrons_per_atom": 6.0, "centre_eV": -5.89, "lower_mark_eV": -6.1, "upper_mark_eV": -5.3}, "Sn 5s": {"electrons_per_atom": 0.7, "centre_eV": -6.33, "lower_mark_eV": -9.1, "upper_mark_eV": -4.8}, "Sn 5p": {"electrons_per_atom": 0.9, "centre_eV": -3.58, "lower_mark_eV": -4.7, "upper_mark_eV": -1.0}, "Br 4p": {"electrons_per_atom": 5.4, "centre_eV": -0.66, "lower_mark_eV": -2.7, "upper_mark_eV": -0.2}, "F 2p": {"electrons_per_atom": 5.7, "centre_eV": -2.74, "lower_mark_eV": -4.6, "upper_mark_eV": -1.8}}, "shares_within_0.3_eV_of_the_valence_band_top_percent": {"Br 4p": 90, "F 2p": 6, "the rest": 3}, "shares_within_0.3_eV_of_the_conduction_band_bottom_percent": {"Sn 5s": 38, "F 2p": 18, "Br 4p": 12, "the rest": 31}, "shares_of_the_highest_filled_state_percent": {"Br 4p": 90, "F 2p": 7, "the rest": 3}, "shares_of_the_lowest_empty_state_percent": {"Sn 5s": 35, "F 2p": 17, "Br 4p": 10, "the rest": 37}}, "ground_state": {"method": "r²SCAN+rVV10", "program": "our DFT code", "energy_above_hull_meV_per_atom": 45, "magnetic_order": "none"}, "notes_on_the_results": {"notes": ["The highest energy at which Cs 5p holds most of the states is −5.56 eV, and the next band begins 1.35 eV above that."]}, "run_times": {"this_property": ["Our DFT code, r²SCAN+rVV10 single point with density of states (9 atoms, 5×5×5 k-mesh, 11×11×11 k-mesh for the density of states): 25 s on 16 vCPUs (Intel Xeon)."]}}